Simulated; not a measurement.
{"title": "Bi in place of Si, by its depth in Si(001)-2×1, with its top two layers of Ge", "sort": "surface segregation", "process": "epitaxy on Si from the vapour, or its doping, pretreatment or contamination", "equation": "Bi (deep) + Si (shallow) → Bi (shallow) + Si (deep)", "surface": "Si(001)-2×1, with its top two layers of Ge: rows of dimers, eight to a cell. It is clean.", "series": [{"series": "surface segregation, as the dopant changes (crystal: Si; face: (001)-2×1; cover: none; top layers: with its top two layers of Ge; where the dopant replaces only Si, whose outermost layer is the buried third one)", "what_changes": "the dopant", "here": "Bi"}, {"series": "surface segregation, as the top layers change (dopant: Bi; crystal: Si; face: (001)-2×1; cover: none)", "what_changes": "the top layers", "here": "with its top two layers of Ge, where the dopant replaces only Si, whose outermost layer is the buried third one"}], "method": {"slab": "The slab has 14 atomic layers, and was built at the bulk's r²SCAN+rVV10 lattice constants. Its lowest two layers are held, as is the underside's ending of H. The top's reconstruction and cover were chosen, and weren't tested against others. The dopant was relaxed from the lattice's sites. No other form, such as an interstitial, was searched for. For this record DFT relaxed all but the 64 held atoms of the slab's 256 (BiGe₃₂Si₁₉₁H₃₂), in a periodic cell of 15.37 by 15.37 Å at 90° (2.36 nm²) that is 32.5 Å high.", "dft": "Plane-wave PAW DFT in our DFT code, with a cutoff of 510 eV (around which the plane waves fade out), the single k-point (0.25, 0.25), Gaussian smearing of 0.02 eV and a dipole correction. Structures were converged on r²SCAN+rVV10's own forces, to 0.03 eV/Å unless a doubt says otherwise, by our optimiser, in which a learned potential only chooses the next point. Each energy is then a single point with a search for lower electronic states, magnetic ones included. The values in HSE06-D3(BJ), rev-vdW-DF2 and RPBE are such single points on r²SCAN+rVV10's structures, and not those methods' own minima or saddles. RPBE has no dispersion term, so can put a state that dispersion binds, as it does a large adsorbed molecule, far too high. The values on a finer k-mesh are single points on the same structures.", "search": "Each slab was relaxed by DFT from the built lattice, with no search for rebuilt forms, so a lower form may exist.", "warnings": "The optimiser's points go through the program's interface for dynamics, which can warn of a trajectory's energy whenever the search jumps to an unrelated structure. A real change of electronic state at a given structure shows against its single point, and is then listed as a doubt."}, "known_errors": ["This sort of step missed our check against measurements. Against 6 measured segregation enthalpies on Si(001) and Ge(001), r²SCAN+rVV10 was off by 0.29 eV on average (53% of their mean size), and too low in 4. On the same structures the error was 0.30 eV (53%) in HSE06-D3(BJ), 0.26 eV (47%) in rev-vdW-DF2, 0.28 eV (51%) in RPBE. Of 9 differences over 0.3 eV between those cases, r²SCAN+rVV10 had the right sign in 8, and was off by 0.39 eV (72%) on average. The references are all one laboratory's, from growth that may not have reached equilibrium, and no compound was checked.", "On our structures, mostly of non-metals, VASP's single points repeated 133 of r²SCAN+rVV10's barriers to 0.008 eV on average (1% of their mean size), and 159 reaction energies to 0.012 eV (1%). A finer k-mesh moved such values by under 0.01 eV on average (under 1%), and by 0.17 eV at most.", "Segregation energies can depend more on the k-mesh than that average, where the dopant gives a carrier. A dopant can also give its carrier to the surface's own states, and its energy then needn't have levelled off by the deep reference's layer.", "Energies are electronic ones, extrapolated to no smearing, with no zero-point, thermal or entropy terms and no spin–orbit coupling. They hold for this slab and coverage, and the slab's size wasn't varied for this case."], "doubts": ["Some of these results are doubtful; see the notes after them."], "values": [{"quantity": "segregation energy to the third atomic layer (between the dimer rows)", "definition": "The neutral slab's energy with the Bi atom there, less that with it in the ninth atomic layer, so it's negative where the shallower site is favoured. There is one Bi atom to 236 Å² of the face, so neither state is the dilute bulk's. A state whose carrier was spread out was also relaxed from the structure and moments of one in which it's trapped.", "eV": {"r²SCAN+rVV10": -0.59, "HSE06-D3(BJ)": -0.56, "rev-vdW-DF2": -0.57, "RPBE": -0.64, "r²SCAN+rVV10 on a finer k-mesh": -0.51}, "agreement": "The slab's 3 methods with dispersion agree on the sign, and span 0.03 eV, or 5% of r²SCAN+rVV10's value. RPBE, without dispersion, has the same sign as r²SCAN+rVV10."}, {"quantity": "segregation energy to the third atomic layer (under a dimer row)", "definition": "As for the value before, at this site.", "eV": {"r²SCAN+rVV10": -0.59, "HSE06-D3(BJ)": -0.53, "rev-vdW-DF2": -0.61, "RPBE": -0.66, "r²SCAN+rVV10 on a finer k-mesh": -0.52}, "agreement": "The slab's 3 methods with dispersion agree on the sign, and span 0.08 eV, or 14% of r²SCAN+rVV10's value. RPBE, without dispersion, has the same sign as r²SCAN+rVV10."}, {"quantity": "segregation energy to the fourth atomic layer (between the dimer rows)", "definition": "As for the value before, at this site.", "eV": {"r²SCAN+rVV10": -0.37, "HSE06-D3(BJ)": -0.34, "rev-vdW-DF2": -0.35, "RPBE": -0.36, "r²SCAN+rVV10 on a finer k-mesh": -0.34}, "agreement": "The slab's 3 methods with dispersion agree on the sign, and span 0.03 eV, or 8% of r²SCAN+rVV10's value. RPBE, without dispersion, has the same sign as r²SCAN+rVV10."}, {"quantity": "segregation energy to the fourth atomic layer (under a dimer row)", "definition": "As for the value before, at this site.", "eV": {"r²SCAN+rVV10": -0.25, "HSE06-D3(BJ)": -0.21, "rev-vdW-DF2": -0.27, "RPBE": -0.29, "r²SCAN+rVV10 on a finer k-mesh": -0.24}, "agreement": "The slab's 3 methods with dispersion agree on the sign, and span 0.06 eV, or 24% of r²SCAN+rVV10's value. RPBE, without dispersion, has the same sign as r²SCAN+rVV10."}, {"quantity": "segregation energy to the sixth atomic layer", "definition": "As for the value before, at this site.", "eV": {"r²SCAN+rVV10": -0.17, "HSE06-D3(BJ)": -0.2, "rev-vdW-DF2": -0.11, "RPBE": -0.17, "r²SCAN+rVV10 on a finer k-mesh": -0.09}, "agreement": "The slab's 3 methods with dispersion agree on the sign, and span 0.09 eV, or 53% of r²SCAN+rVV10's value. RPBE, without dispersion, has the same sign as r²SCAN+rVV10."}], "notes": ["HSE06-D3(BJ)'s values are less sure, since the program warned of the state “Bi in the fourth atomic layer (between the dimer rows)”, the state “Bi in the fourth atomic layer (under a dimer row)” and the state “Bi in the ninth atomic layer” (gap may close)."], "states": {"about": "All of these are r²SCAN+rVV10's, unless a key names another method. An atom's number is its place in the cell, and a bonded neighbour is any atom within about 1.3 times the sum of the covalent radii, which at a saddle can be a mere contact. Bader's charges are left out where their basins were doubtful, and on a slab with covalent bonds between like atoms, where their signs can mislead. Löwdin's are on another scale, and are too positive by the electrons that their orbitals miss, as their mean shows. Atoms' moments are Hirshfeld's. A slab's gap and edges are those of the whole thin slab at its k-points, surface states and underside included, so they aren't the material's own. Those points omit Γ, so they can overstate even the slab's gap, and serve only to compare states. The dipole is the whole cell's, and is positive where its positive end is on top.", "each": [{"state": "Bi in the third atomic layer (between the dimer rows)", "formula": "BiGe₃₂Si₁₉₁H₃₂", "forms_relaxed_by_dft": 2, "bonded_neighbours_Å": {"Bi38": "Si58 2.66, Si54 2.66, Ge23 2.68, Ge22 2.71"}, "loewdin_charges_e": {"Bi38": 0.33, "mean of all atoms": 0.04}, "moments_muB": {"cell": 1.0, "Ge9": 0.51}, "gap_eV": {"r²SCAN+rVV10": 0.43, "HSE06-D3(BJ)": 0.72}, "band_edges_from_the_vacuum_eV": {"r²SCAN+rVV10": {"highest_filled": -4.79, "lowest_empty": -4.35}, "HSE06-D3(BJ)": {"highest_filled": -4.83, "lowest_empty": -4.11}}, "dipole_e_Å": -0.14, "positions_Å": "Ge22 3.44 6.01 23.66; Ge23 7.99 5.60 23.58; Bi38 5.70 5.76 22.19; Si54 5.75 3.68 20.53; Si58 5.78 7.85 20.55"}, {"state": "Bi in the third atomic layer (under a dimer row)", "formula": "BiGe₃₂Si₁₉₁H₃₂", "forms_relaxed_by_dft": 2, "bonded_neighbours_Å": {"Bi39": "Si59 2.63, Si55 2.64, Ge24 2.71, Ge23 2.79, Ge11 3.12"}, "loewdin_charges_e": {"Bi39": 0.34, "mean of all atoms": 0.04}, "moments_muB": {"cell": 1.0, "Ge8": 0.52}, "gap_eV": {"r²SCAN+rVV10": 0.55, "HSE06-D3(BJ)": 0.84}, "band_edges_from_the_vacuum_eV": {"r²SCAN+rVV10": {"highest_filled": -4.88, "lowest_empty": -4.33}, "HSE06-D3(BJ)": {"highest_filled": -4.93, "lowest_empty": -4.08}}, "dipole_e_Å": -0.17, "positions_Å": "Ge11 8.64 7.61 24.27; Ge23 7.53 5.53 23.72; Ge24 11.70 5.84 23.74; Bi39 9.66 5.80 21.95; Si55 9.58 3.67 20.38; Si59 9.61 7.88 20.34"}, {"state": "Bi in the fourth atomic layer (between the dimer rows)", "formula": "BiGe₃₂Si₁₉₁H₃₂", "forms_relaxed_by_dft": 2, "bonded_neighbours_Å": {"Bi58": "Si75 2.64, Si42 2.65, Si38 2.65, Si74 2.65"}, "loewdin_charges_e": {"Bi58": 0.31, "mean of all atoms": 0.04}, "moments_muB": {"cell": 1.0, "Ge9": 0.2, "Ge11": 0.19}, "gap_eV": {"r²SCAN+rVV10": 0.17, "HSE06-D3(BJ)": 0.25}, "band_edges_from_the_vacuum_eV": {"r²SCAN+rVV10": {"highest_filled": -4.49, "lowest_empty": -4.32}, "HSE06-D3(BJ)": {"highest_filled": -4.33, "lowest_empty": -4.07}}, "dipole_e_Å": -0.2, "positions_Å": "Si38 5.74 5.52 22.25; Si42 5.74 9.85 22.25; Bi58 5.79 7.69 20.72; Si74 3.70 7.69 19.09; Si75 7.85 7.69 19.07"}, {"state": "Bi in the fourth atomic layer (under a dimer row)", "formula": "BiGe₃₂Si₁₉₁H₃₂", "forms_relaxed_by_dft": 2, "bonded_neighbours_Å": {"Bi59": "Si76 2.62, Si75 2.64, Si43 2.66, Si39 2.67"}, "loewdin_charges_e": {"Bi59": 0.28, "mean of all atoms": 0.04}, "moments_muB": {"cell": 1.0, "Ge8": 0.17, "Ge16": 0.17}, "gap_eV": {"r²SCAN+rVV10": 0.21, "HSE06-D3(BJ)": 0.33}, "band_edges_from_the_vacuum_eV": {"r²SCAN+rVV10": {"highest_filled": -4.55, "lowest_empty": -4.34}, "HSE06-D3(BJ)": {"highest_filled": -4.44, "lowest_empty": -4.1}}, "dipole_e_Å": -0.16, "positions_Å": "Si39 9.64 5.47 22.11; Si43 9.64 9.90 22.10; Bi59 9.63 7.69 20.62; Si75 7.49 7.69 19.09; Si76 11.77 7.69 19.11"}, {"state": "Bi in the sixth atomic layer", "formula": "BiGe₃₂Si₁₉₁H₃₂", "forms_relaxed_by_dft": 3, "bonded_neighbours_Å": {"Bi87": "Si102 2.62, Si75 2.62, Si71 2.63, Si103 2.63"}, "loewdin_charges_e": {"Bi87": 0.31, "mean of all atoms": 0.04}, "moments_muB": {"cell": 1.0, "Ge8": 0.53}, "gap_eV": {"r²SCAN+rVV10": 0.39, "HSE06-D3(BJ)": 0.67}, "band_edges_from_the_vacuum_eV": {"r²SCAN+rVV10": {"highest_filled": -4.79, "lowest_empty": -4.4}, "HSE06-D3(BJ)": {"highest_filled": -4.83, "lowest_empty": -4.16}}, "dipole_e_Å": -0.46, "positions_Å": "Si71 7.65 3.62 19.40; Si75 7.67 7.92 19.38; Bi87 7.66 5.76 17.88; Si102 5.56 5.77 16.33; Si103 9.82 5.77 16.38"}, {"state": "Bi in the ninth atomic layer", "formula": "BiGe₃₂Si₁₉₁H₃₂", "forms_relaxed_by_dft": 3, "bonded_neighbours_Å": {"Bi139": "Si122 2.62, Si151 2.62, Si155 2.62, Si123 2.62"}, "loewdin_charges_e": {"Bi139": 0.3, "mean of all atoms": 0.04}, "moments_muB": {"cell": 1.0}, "gap_eV": {"r²SCAN+rVV10": 0.09, "HSE06-D3(BJ)": 0.15}, "band_edges_from_the_vacuum_eV": {"HSE06-D3(BJ)": {"highest_filled": -4.28, "lowest_empty": -4.14}}, "dipole_e_Å": -0.64, "positions_Å": "Si122 5.55 7.69 15.29; Si123 9.84 7.69 15.33; Bi139 7.70 7.69 13.80; Si151 7.69 5.56 12.28; Si155 7.69 9.81 12.28"}]}, "notes_on_the_results": {"doubts": ["In the deep reference the dopant's carrier is spread out, while with the dopant in some shallower sites it's trapped on one other atom. Those values include that trapping, which a hybrid tends to favour.", "The slab is bonded otherwise in the state “Bi in the third atomic layer (under a dimer row)” than in “Bi in the ninth atomic layer” (Ge11–Bi39 formed), so the energy between them includes that rebuilding.", "In the deep reference the dopant's carrier lies mostly on atoms of the surface. So that is no neutral dopant in the bulk, and each value depends on the reference's depth, through the two charges' attraction."]}, "run_times": ["r²SCAN+rVV10 relaxation in our DFT code, with the learned potential PET-MAD choosing the steps, 12 runs (256 atoms): 684 to 3,306 s each on 16 vCPUs (AMD EPYC, Intel Xeon).", "r²SCAN+rVV10 single point in our DFT code, with a search for lower electronic states, 14 runs (256 atoms): 380 to 992 s each on 16 vCPUs (AMD EPYC, Intel Xeon, Intel Xeon 6975P-C).", "a run of our DFT code that needed more memory, 2 runs (256 atoms): 1,716 to 3,127 s each on 16 vCPUs (AMD EPYC, Intel Xeon).", "r²SCAN+rVV10 relaxation in our DFT code, with the learned potential PET-MAD choosing the steps, 2 runs (256 atoms): 883 to 1,002 s each on 32 vCPUs (AMD EPYC).", "rev-vdW-DF2 single point in our DFT code, with a search for lower electronic states, 6 runs (256 atoms): 368 to 777 s each on 16 vCPUs (AMD EPYC, AMD EPYC 9755, Intel Xeon).", "RPBE single point in our DFT code, with a search for lower electronic states, 6 runs (256 atoms): 269 to 717 s each on 16 vCPUs (AMD EPYC, Intel Xeon).", "HSE06-D3(BJ) single point in our DFT code, with a search for lower electronic states, 6 runs (256 atoms): 40 to 54 s each on one H100.", "a run of our DFT code that needed more memory, 6 runs (256 atoms): 561 to 2,434 s each on 60 vCPUs (AMD EPYC).", "r²SCAN+rVV10 single point in our DFT code, with a search for lower electronic states, 6 runs (256 atoms): 855 to 1,353 s each on 32 vCPUs (AMD EPYC)."]}